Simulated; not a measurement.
{"formula": "BiSc2O2", "space_group": "I4/mmm", "property": "relaxed structure and formation energy", "method": {"name": "r²SCAN", "program": "dft", "known_error": "On oxides and halides in our tests, it missed measured formation enthalpies by 0.07 eV per atom and volumes by 1% on average. Its competing phases and elements may have used one too. Put on one zero, their energies agreed within 0.13 meV per atom in nine of ten, but about one magnetic run in fifty ended in another state."}, "notes": ["A learned potential took the relaxation's first steps, and DFT finished it. No distortion of lower symmetry was looked for, except any that an order of spins or orbitals brings, so the crystal may be unstable against one.", "The values with spin–orbit coupling rest on a further run, with no atom moved. All the others leave it out.", "The hull is built from a list of measured and predicted phases of these elements, in the same method. Most of those were relaxed by a learned potential and then loosely by DFT, which in a few left the potential's cell as it was.", "In our tests the cohesive energies of 22 transition metals missed by 0.4 eV per atom on average, and a compound carries its elements' errors in proportion.", "Without spin–orbit coupling, which lowers free atoms of Tl, Pb, Bi and Po, the cohesive energy is too high.", "The states at the Fermi level are averaged over about 0.1 eV.", "Our list of phases has no other structure of this formula, so none was compared."], "structure": {"cell": {"a": 3.658, "c": 12.793}, "sites": [["Bi", "2a", 0, 0, 0], ["Sc", "4e", 0, 0, 0.3267], ["O", "4d", 0, 0.5, 0.25]], "relaxed_in": "r²SCAN", "before_relaxation": {"source": "a calculated one, made by putting other elements into a structure from the Materials Project or the Crystallography Open Database and relaxing it with the learned potential PET-OMat", "space_group": "I4/mmm", "cell": {"a": 3.698, "c": 12.874}, "sites": [["Bi", "2a", 0, 0, 0], ["Sc", "4e", 0, 0, 0.3261], ["O", "4d", 0, 0.5, 0.25]]}}, "values": {"formation_energy_eV_per_atom": -2.776, "energy_above_hull_meV_per_atom": 22, "cohesive_energy_eV_per_atom": 5.98, "band_gap_eV": 0.0, "states_at_fermi_level_per_eV_per_atom": 0.11, "unenhanced_sommerfeld_coefficient_mJ_per_K2_per_mol_of_atoms": 0.26, "density_g_per_cm3": 6.42, "volume_Å3_per_atom": 17.12, "magnetic_order": "none", "formation_energy_with_spin_orbit_eV_per_atom": -2.767, "band_gap_with_spin_orbit_eV": 0.0, "states_at_fermi_level_with_spin_orbit_per_eV_per_atom": 0.12, "dimensions_of_bonding": 3, "is_polar": false, "nearest_neighbours_Å": {"Sc–O": 2.08, "Bi–Sc": 3.41}, "neighbours": {"Bi": "8 Sc at 3.41 Å and 4 Bi at 3.66 Å", "Sc": "4 O at 2.08 Å, 8 Sc (4 at 3.25 and 4 at 3.66 Å) and 4 Bi at 3.41 Å", "O": "4 Sc at 2.08 Å"}, "lowest_mixture_of_other_formulas": [{"formula": "Sc2O3", "space_group": "Ia-3", "share_of_atoms": 0.667, "formation_energy_eV_per_atom": -3.857, "structure_is_from": "the Materials Project"}, {"formula": "ScBi", "space_group": "P6_3/mmc", "share_of_atoms": 0.267, "formation_energy_eV_per_atom": -0.85, "structure_is_from": "our own calculations"}, {"formula": "Bi", "share_of_atoms": 0.067}], "energy_above_that_mixture_meV_per_atom": 22}, "notes_on_the_results": {"notes": ["The formation energy is relative to rhombohedral Bi, hcp Sc (ferromagnetic in r²SCAN, unlike the real metal; the moments lower it by about 40 meV per atom) and O₂ molecules.", "The relaxed crystal is itself among the listed phases, one built by analogy with a form of Y₂BiO₂.", "No lower state came from starting with parallel spins."]}, "run_times": {"relaxation_and_ground_state": ["r²SCAN single point, 5 runs (5 atoms): from 4 s (400 k-points, light settings) to 13 s (400 k-points, spin-polarised, light settings) on 4 vCPUs, summing to 44 s.", "r²SCAN relaxation (5 atoms, 400 k-points, 6 steps): 8 s on 4 vCPUs (AMD EPYC 9R45).", "r²SCAN single point with band energies (5 atoms, 512 k-points, bands at 223 k-points): 15 s on 4 vCPUs (Intel Xeon Platinum 8488C).", "r²SCAN single point with density of states (5 atoms, 243 k-points, 1,944-point k-mesh for the density of states): 7 s on 4 vCPUs (Intel Xeon 6975P-C).", "r²SCAN+SOC single point with density of states (5 atoms, 243 k-points, 1,944-point k-mesh for the density of states): 26 s on 4 vCPUs (Intel Xeon Platinum 8259CL).", "Together these used 6.7 vCPU-minutes."]}}